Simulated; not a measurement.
{"formula": "Ta3Ni2Si", "space_group": "Fd-3m", "property": "surface energy and work function", "of": {"face": "(1 1 1)", "terminations": ["half a plane of Ta, with Si at 0.50 Å beneath it as cut", "half a plane of Ta, with 3 Ni at 1.38 Å beneath it as cut"]}, "method": {"name": "r²SCAN on a slab", "program": "dft", "known_error": "In our r²SCAN tests, work functions were 0.2 eV too low on average and up to 0.7 (37 faces of 16 crystals), and five elements' mean surface energies within 21% of measurement; compounds' are untested."}, "notes": ["The slab has no spin, so any moment that Ni would take up at the face is left out.", "The surface stress is rough: in our test on one face of a metal, it went from 0.8 to 1.9 N/m with the mesh and the thickness.", "The cut leaves half of one plane on each side, and a face that ends in a whole plane can have very different values.", "The cut breaks 28.0 Ta–Ta (2.88 to 3.19 Å), 16.8 Ta–Ni (2.66 to 2.72 Å), 5.6 Ni–Si (2.40 Å) and 5.6 Ta–Si (2.74 Å) bonds per nm², for the two new faces together.", "The slab's two sides differ, so its energy and stress are their means, and any pair of numbers is in the order of the terminations.", "The slab is bare and stoichiometric. A learned potential (PET-OMat) chose its cut and starting positions, from which r²SCAN relaxed it, with its middle held. A reconstruction may have been missed, and no other thickness was tried.", "The values leave out spin–orbit coupling."], "values": {"mean_surface_energy_J_per_m2": 2.86, "work_function_eV": [4.34, 4.11], "mean_tensile_surface_stress_averaged_over_directions_N_per_m": 3.0, "outer_atoms_move_out_from_slab_middle_A": [{"Ta": -0.28}, {"Ta": -0.16}]}, "structure": {"origin_choice": 2, "cell": {"a": 11.115}, "sites": [["Ta", "48f", 0.4222, 0.125, 0.125], ["Ni", "32e", 0.2074, 0.2074, 0.2074], ["Si", "16c", 0, 0, 0]], "relaxed_in": "r²SCAN", "starting_structure": "a calculated one from the Materials Project", "slab": {"atoms": 96, "thickness_A": 12.8, "surface_cell": {"a": 7.86, "b": 13.61, "gamma": 90.0}}}, "ground_state": {"method": "r²SCAN", "program": "dft", "energy_above_hull_meV_per_atom": 84, "magnetic_order": "none"}, "notes_on_the_results": {"notes": ["Another cut of this face gives 2.83 J/m², as the mean of its two sides."]}, "run_times": {"this_property": ["The learned potential PET-OMat, first guess at the structure, which DFT may not use (24 atoms): 9 s on 4 vCPUs (AMD EPYC).", "The learned potential PET-OMat, screening and relaxations of candidate slabs, 4 runs: from 97 s to 4.0 min (both of those: at most 112 atoms, 1 face) on 16 vCPUs, summing to 11 min.", "r²SCAN relaxation in a fixed cell, 6 runs (cell with vacuum): from 35 s (48 atoms, 25 k-points, 5 steps) to 4.7 min (96 atoms, 15 k-points, 8 steps) on 16 vCPUs, summing to 12 min.", "r²SCAN single point, 11 runs: from 26 s (48 atoms, 49 k-points, cell with vacuum) to 5.4 min (96 atoms, 28 k-points, cell with vacuum) on 16 vCPUs, summing to 17 min.", "Together these used 11 vCPU-hours.", "These runs were for 6 cuts of its faces together."]}}